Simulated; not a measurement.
{"formula": "CrZrSnO6", "space_group": "P4_2nm", "property": "phonon spectrum", "method": {"name": "harmonic phonons by finite displacements in r²SCAN+U", "program": "The DFT code for the forces and phonopy 4.13 for the interpolation, with our own scripts for the force constants and sums", "known_error": "In our tests of r²SCAN on magnetic insulators, mostly with a U, the highest optical frequency at Γ, without any longitudinal shift, was typically 1% from the measured one and at worst 35% (17 crystals), and the entropy, which lacks the spins' part, up to 22% too low (4)."}, "notes": ["The force constants are from frozen waves at 6 distinct wavevectors, on a superlattice that is at least 9 Å across.", "The LO–TO splitting is from Born charges and ε∞ found by perturbation theory with PBEsol+U, on the crystal as relaxed in PBEsol+U, with a U of 2.8 eV on Cr, so the longitudinal modes and the highest frequency are less sure than the rest.", "On a superlattice under 10 Å across the displacements may be off by 5% or more, since it has few of the long waves on which they rest.", "The sums over the modes are given whether or not the crystal survives to each temperature, and leave out anharmonicity, thermal expansion and the spins' part.", "An instability between the calculated wavevectors could be missed, as could a weak one to a uniform strain.", "The Debye temperature is that of a Debye spectrum with the same mean frequency, and can lie far from the usual one, which rests on the sound waves.", "The dispersion's lines are in the reciprocal axes of the conventional cell, and run from Γ up to the wave that doubles the primitive cell. A point with * is interpolated, which is least sure for the lowest branches, and can make a real mode imaginary. At ζ = 0 the longitudinal modes have their shift for that direction. On a superlattice under 10 Å across, a low mode with * can be off by half or more, as one was in our test of HfVGe.", "The values leave out spin–orbit coupling.", "The remaining notes are on the crystal's structure and ground state.", "r²SCAN+U can choose the wrong magnetic order, or give one to a crystal that really has none."], "structure": {"cell": {"a": 4.687, "c": 9.4}, "sites": [["Cr", "2a", 0, 0, 0], ["Zr", "2a", 0, 0, 0.3301], ["Sn", "2a", 0, 0, 0.6668], ["O", "4c", 0.1878, 0.1878, 0.8427], ["O", "4c", 0.1925, 0.1925, 0.1573], ["O", "4c", 0.2126, 0.2126, 0.5017]], "relaxed_in": "r²SCAN+U (U = 1 eV on Cr)", "starting_structure": "a calculated one from the Alexandria database"}, "values": {"has_imaginary_modes": false, "highest_frequency_cm-1": 782, "optical_frequencies_at_gamma_cm-1": [70, 70, 129, 133, 133, 153, 179, 179, 204, 218, 218, 239, 239, 239, 247, 254, 290, 290, 313, 316, 316, 329, 337, 346, 346, 358, 358, 379, 408, 409, 418, 418, 450, 450, 478, 478, 485, 499, 499, 508, 520, 528, 600, 600, 604, 624, 658, 683, 691, 750, 782], "frequencies_at_zone_boundary_cm-1": {"Z": [43, 43, 69, 69, 125, 125, 144, 144, 157, 157, 188, 188, 202, 202, 209, 209, 262, 262, 272, 272, 297, 297, 323, 323, 340, 340, 349, 349, 353, 353, 398, 398, 430, 430, 455, 455, 469, 469, 496, 496, 498, 498, 526, 526, 600, 600, 610, 610, 665, 665, 694, 694, 770, 770], "A": [49, 49, 79, 79, 129, 129, 168, 177, 184, 184, 202, 216, 216, 216, 238, 238, 248, 248, 254, 255, 262, 269, 315, 322, 349, 350, 350, 360, 366, 366, 396, 396, 430, 442, 442, 457, 459, 466, 466, 469, 483, 501, 503, 503, 510, 510, 611, 611, 670, 674, 719, 727, 760, 773], "M": [52, 52, 66, 66, 122, 122, 152, 152, 185, 185, 210, 210, 219, 219, 254, 254, 255, 255, 258, 258, 265, 265, 319, 319, 344, 344, 355, 355, 367, 367, 407, 407, 422, 422, 436, 436, 463, 463, 473, 473, 496, 496, 505, 505, 508, 508, 611, 611, 675, 675, 720, 720, 768, 768], "X": [109, 109, 125, 125, 145, 145, 162, 162, 168, 168, 187, 187, 226, 226, 236, 236, 250, 250, 281, 281, 291, 291, 313, 313, 340, 340, 352, 352, 353, 353, 392, 392, 436, 436, 441, 441, 461, 461, 488, 488, 497, 497, 522, 522, 596, 596, 621, 621, 674, 674, 706, 706, 769, 769], "R": [124, 124, 125, 125, 137, 137, 165, 165, 169, 169, 199, 199, 217, 217, 238, 238, 258, 258, 273, 273, 275, 275, 312, 312, 315, 315, 350, 350, 377, 377, 398, 398, 431, 431, 436, 436, 480, 480, 488, 488, 497, 497, 520, 520, 594, 594, 634, 634, 645, 645, 734, 734, 754, 754]}, "dispersion_cm-1": {"(ζ, 0, 0)": {"ζ = 0": [0, 0, 0, 70, 84, 129, 133, 142, 153, 179, 204, 213, 218, 231, 239, 239, 247, 254, 275, 290, 291, 313, 316, 329, 337, 339, 346, 355, 358, 379, 392, 408, 409, 418, 423, 450, 458, 478, 482, 485, 499, 508, 520, 528, 558, 600, 604, 624, 658, 683, 691, 726, 750, 782], "ζ = 1/4*": [64, 92, 102, 104, 119, 130, 145, 148, 157, 187, 193, 203, 206, 215, 236, 246, 253, 268, 269, 285, 304, 310, 318, 321, 330, 338, 339, 354, 357, 365, 392, 400, 419, 430, 436, 456, 462, 465, 478, 491, 498, 504, 509, 527, 574, 599, 602, 645, 665, 671, 686, 737, 747, 779], "ζ = 1/2": [109, 109, 125, 125, 145, 145, 162, 162, 168, 168, 187, 187, 226, 226, 236, 236, 250, 250, 281, 281, 291, 291, 313, 313, 340, 340, 352, 352, 353, 353, 392, 392, 436, 436, 441, 441, 461, 461, 488, 488, 497, 497, 522, 522, 596, 596, 621, 621, 674, 674, 706, 706, 769, 769]}, "(ζ, ζ, 0)": {"ζ = 0": [0, 0, 0, 70, 84, 129, 133, 142, 153, 179, 204, 213, 218, 231, 239, 239, 247, 254, 275, 290, 291, 313, 316, 329, 337, 339, 346, 355, 358, 379, 392, 408, 409, 418, 423, 450, 458, 478, 482, 485, 499, 508, 520, 528, 558, 600, 604, 624, 658, 683, 691, 726, 750, 782], "ζ = 1/4*": [63, 83, 86, 124, 131, 138, 146, 164, 168, 179, 192, 204, 210, 223, 232, 235, 254, 260, 263, 284, 290, 291, 317, 324, 335, 339, 348, 354, 359, 377, 392, 403, 422, 428, 431, 447, 465, 466, 476, 484, 494, 506, 514, 519, 542, 592, 604, 624, 663, 690, 692, 732, 755, 781], "ζ = 1/2": [52, 52, 66, 66, 122, 122, 152, 152, 185, 185, 210, 210, 219, 219, 254, 254, 255, 255, 258, 258, 265, 265, 319, 319, 344, 344, 355, 355, 367, 367, 407, 407, 422, 422, 436, 436, 463, 463, 473, 473, 496, 496, 505, 505, 508, 508, 611, 611, 675, 675, 720, 720, 768, 768]}, "(0, 0, ζ)": {"ζ = 0": [0, 0, 0, 70, 70, 129, 133, 133, 153, 179, 179, 204, 218, 218, 239, 239, 239, 247, 260, 290, 290, 313, 316, 316, 337, 346, 346, 356, 358, 358, 379, 409, 418, 418, 450, 450, 478, 478, 485, 499, 499, 507, 520, 527, 600, 600, 602, 624, 656, 658, 683, 700, 751, 782], "ζ = 1/4*": [29, 29, 70, 70, 75, 130, 130, 137, 167, 182, 182, 185, 210, 211, 211, 244, 248, 248, 267, 284, 284, 319, 319, 324, 330, 343, 343, 355, 355, 356, 386, 406, 425, 425, 451, 451, 475, 475, 488, 499, 499, 503, 522, 528, 600, 600, 604, 618, 661, 662, 689, 696, 758, 779], "ζ = 1/2": [43, 43, 69, 69, 125, 125, 144, 144, 157, 157, 188, 188, 202, 202, 209, 209, 262, 262, 272, 272, 297, 297, 323, 323, 340, 340, 349, 349, 353, 353, 398, 398, 430, 430, 455, 455, 469, 469, 496, 496, 498, 498, 526, 526, 600, 600, 610, 610, 665, 665, 694, 694, 770, 770]}}, "density_of_states": {"bin_width_cm-1": 40, "percent_of_modes": [0, 2, 5, 8, 7, 7, 9, 5, 10, 5, 6, 7, 9, 2, 3, 4, 3, 2, 3, 2]}, "mean_frequency_cm-1": 372, "mean_frequency_by_element_cm-1": {"Cr": 321, "Zr": 199, "Sn": 201, "O": 438}, "debye_temperature_of_the_mean_frequency_K": 714, "widest_gap_cm-1": 0, "zero_point_energy_meV_per_atom": 69.2, "vibrational_free_energy_meV_per_atom": {"50 K": 69, "100 K": 68, "200 K": 60, "298 K": 46, "600 K": -35, "1000 K": -196}, "vibrational_entropy_J_per_K_mol_atoms": {"50 K": 0.8, "100 K": 3.6, "200 K": 11.0, "298 K": 17.6, "600 K": 32.5, "1000 K": 44.6}, "isochoric_heat_capacity_J_per_K_mol_atoms": {"50 K": 2.0, "100 K": 6.8, "200 K": 14.6, "298 K": 18.8, "600 K": 23.0, "1000 K": 24.2}, "isochoric_specific_heat_at_298_K_J_per_g_K": 0.472, "mean_on_site_force_constant_N_per_m": {"Cr": 371, "Zr": 292, "Sn": 376, "O": 209}, "rms_displacement_along_one_axis_at_298_K_Å": {"Cr": 0.058, "Zr": 0.069, "Sn": 0.058, "O": 0.075}, "rms_displacement_along_one_axis_at_0_K_Å": {"Cr": 0.036, "Zr": 0.035, "Sn": 0.03, "O": 0.055}, "rms_displacement_by_axis_at_298_K_Å": {"Cr": {"c": 0.052, "perpendicular to c": 0.061}, "Zr": {"c": 0.058, "perpendicular to c": 0.074}, "Sn": {"c": 0.052, "perpendicular to c": 0.061}, "O": {"c": 0.07, "perpendicular to c": 0.078}}}, "ground_state": {"method": "r²SCAN+U", "program": "dft", "energy_above_hull_meV_per_atom": 109, "magnetic_order": "antiferromagnetic"}, "notes_on_the_results": {"notes": ["The optical frequencies at Γ are without the shift of the longitudinal modes, which takes none above the highest.", "The zone's boundary is listed only where a wave doubles the cell. The softest mode there has 47% of its kinetic energy on Zr, 28% on Sn, 13% on O and 12% on Cr, and moves the atoms mostly perpendicular to c. Zr moves furthest.", "The spectrum has no gap wider than 6 cm⁻¹.", "The forces are those of its calculated antiferromagnetic order at 0 K.", "The remaining notes are on the crystal's structure and ground state.", "In our tests on oxides of tetravalent or pentavalent Cr, so narrow a gap in r²SCAN with a U was typically a quarter of HSE06's. So it may be several times too narrow, though the only one that we could set against measurement was too wide."]}, "run_times": {"this_property": ["r²SCAN+U single point, 29 runs (spin-polarised): from 76 s to 8.2 min (both of those: 36 atoms, 256 k-points) on 16 vCPUs (AMD EPYC), summing to 2.4 h.", "r²SCAN+U single point, 45 runs (72 atoms, 128 k-points, spin-polarised): 3.5 to 7.7 min each on 32 vCPUs (AMD EPYC), summing to 4.2 h.", "PBEsol+U single point, 2 runs (36 atoms, 32 k-points, spin-polarised): 31 to 43 s each on 4 vCPUs (AMD EPYC).", "PBEsol+U single point, 2 runs (36 atoms, spin-polarised): 20 s (128 k-points) and 23 s (100 k-points) on 16 vCPUs (AMD EPYC).", "PBEsol+U search for the lowest filling of the orbitals (36 atoms, 9 k-points, spin-polarised, light settings): 2.0 min on 4 vCPUs (AMD EPYC).", "PBEsol+U relaxation (36 atoms, 75 k-points, spin-polarised, 5 steps): 24 s on 16 vCPUs (AMD EPYC).", "PBEsol+U single point with band energies, 2 runs (36 atoms, 100 k-points, spin-polarised): 28 s (bands at 10 k-points) and 40 s (bands at 35 k-points) on 16 vCPUs (AMD EPYC).", "PBEsol+U DFPT permittivity and Born charges with their ground state (36 atoms, 75 k-points, further k-points of its own for the field's response, spin-polarised): 85 s on 16 vCPUs (AMD EPYC).", "phonopy, phonon spectrum and thermal properties from given force constants (18 atoms): 3 s on 4 vCPUs (AMD EPYC).", "phonopy, phonon density of states from given force constants (18 atoms): 2 s on 4 vCPUs (AMD EPYC).", "phonopy, phonon dispersion from given force constants (18 atoms): 3 s on 4 vCPUs (AMD EPYC).", "Together these used 172 vCPU-hours."]}}